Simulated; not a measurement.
{"formula": "SrZr(BO3)2", "space_group": "R-3", "property": "spin–orbit splittings at the band edges", "method": {"name": "r²SCAN with spin–orbit coupling", "program": "dft", "known_error": "In our tests on 11 semiconductors with no atom heavier than tellurium, r²SCAN's split-off energies were typically 5% under the measured ones (in Carrier and Wei, arXiv:cond-mat/0403409), while its gaps are usually too narrow, and its spin splittings have had only one test against measurement (Sakano et al., arXiv:1205.3005)."}, "notes": ["The bands, and so the gap, were made self-consistent with spin–orbit coupling, with no atom moved.", "The crystal has an inversion, which with time reversal keeps every level twofold, so no band's spins are split.", "Coordinates of k are in the reciprocal axes of the conventional cell.", "The remaining notes are on the crystal's structure and ground state.", "The gap in r²SCAN is typically 20 to 30% too narrow, by our tests."], "structure": {"cell": {"a": 5.049, "c": 16.655}, "sites": [["Sr", "3a", 0, 0, 0], ["Zr", "3b", 0, 0, 0.5], ["B", "6c", 0, 0, 0.2401], ["O", "18f", 0.0375, 0.4268, 0.908]], "relaxed_in": "r²SCAN", "starting_structure": "a calculated one, made by putting other elements into a structure from the Materials Project or the Crystallography Open Database and relaxing it with the learned potential PET-OMat"}, "values": {"r²SCAN_gap_without_the_coupling_eV": 5.27, "r²SCAN_gap_with_the_coupling_eV": 5.27, "valence_top_at": "zone-boundary point k = (0, 0.5, 1)", "conduction_bottom_at": "zone-boundary point k = (0, 0.5, 1)", "valence_spin_splitting_meV": 0, "valence_spin_splitting_coefficient_α_eV_Å": 0, "conduction_spin_splitting_meV": 0, "conduction_spin_splitting_coefficient_α_eV_Å": 0}, "ground_state": {"method": "r²SCAN", "program": "dft", "energy_above_hull_meV_per_atom": 0, "magnetic_order": "none"}, "notes_on_the_results": {"notes": ["Without the coupling, neither edge is a threefold level that lies clear of the other bands, so no split-off energy is given."]}, "run_times": {"this_property": ["r²SCAN+SOC single point with band energies (10 atoms, 81 k-points, with a search for the band edges over many further k-points): 8 s on 16 vCPUs (AMD EPYC)."]}}